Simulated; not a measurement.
{"material": "amorphous Sb₁₉Ge₁₂Se₆₉", "nominal_atomic_percent": {"Ge": 12.0, "Sb": 19.0, "Se": 69.0}, "how_its_cells_were_made": "A learned potential (a NEP) cooled 6 melts of about 100 atoms (starting temperature 1200 K) at 0.7 K/ps, under 0.3 GPa, and another, PET-MAD, annealed them. VASP, in r²SCAN+rVV10 without spin, then relaxed each glass's atoms and volume at 0 K. The melts were cooled under a load, which was chosen to bring six trial glasses near their measured densities. So fast a quench leaves more disorder than a real glass has, and the composition may really crystallise or unmix.", "cell": "Number 1 of 6. One cell's values scatter about the glass's.", "atoms_in_the_cell": {"Ge": 12, "Sb": 18, "Se": 67}, "structure": {"method": "A learned potential's quench, last relaxed in r²SCAN+rVV10 by our DFT code.", "cubic_cell_side_angstrom": 14.378, "positions_angstrom": {"Ge": [[12.68, 7.62, 12.64], [12.0, 5.36, 4.9], [5.12, 1.9, 1.8], [10.64, 10.01, 8.95], [2.99, 3.2, 4.46], [6.37, 3.83, 13.9], [9.19, 3.08, 6.09], [2.3, 13.41, 10.04], [1.47, 9.35, 13.37], [7.1, 5.34, 6.76], [7.17, 0.71, 9.66], [3.81, 6.44, 13.88]], "Sb": [[12.91, 8.42, 6.92], [0.26, 1.97, 10.75], [7.47, 8.39, 8.61], [9.23, 3.91, 1.7], [9.2, 9.45, 13.92], [10.68, 10.77, 4.13], [4.37, 13.42, 4.26], [2.16, 1.04, 7.14], [11.0, 7.4, 2.16], [1.19, 11.86, 2.82], [12.7, 13.16, 12.75], [1.05, 5.91, 5.32], [4.41, 9.81, 1.41], [4.22, 7.51, 7.08], [0.19, 4.41, 13.71], [11.51, 1.23, 0.67], [3.77, 2.64, 11.34], [8.45, 13.79, 12.43]], "Se": [[6.42, 13.24, 10.9], [12.64, 2.94, 9.31], [7.19, 3.76, 4.99], [13.07, 5.54, 6.98], [6.36, 0.35, 3.05], [7.04, 0.41, 7.29], [3.49, 12.65, 1.87], [13.33, 6.23, 10.56], [9.24, 0.75, 6.62], [3.81, 9.08, 3.93], [13.98, 6.82, 0.03], [12.49, 10.99, 7.93], [11.72, 4.4, 10.85], [3.53, 5.43, 4.11], [12.21, 9.71, 2.31], [5.49, 1.59, 13.8], [0.93, 5.2, 11.29], [11.98, 1.28, 12.51], [5.94, 4.15, 1.85], [9.18, 1.28, 1.77], [6.1, 2.77, 10.3], [8.53, 10.68, 8.07], [10.28, 12.82, 10.78], [2.83, 1.84, 2.47], [5.06, 9.26, 8.85], [13.95, 1.15, 1.46], [11.73, 3.82, 0.99], [2.59, 10.85, 4.89], [2.96, 0.23, 11.95], [10.43, 7.14, 12.77], [8.86, 11.84, 2.61], [7.18, 7.61, 6.04], [10.68, 10.47, 11.28], [13.66, 5.77, 3.27], [2.61, 11.16, 10.65], [11.03, 7.7, 8.62], [1.98, 6.65, 8.36], [13.69, 9.74, 12.34], [0.4, 13.77, 0.15], [5.18, 5.33, 8.14], [0.92, 13.97, 4.43], [2.4, 11.53, 12.98], [5.81, 10.2, 12.75], [0.04, 14.02, 9.53], [8.66, 4.03, 13.52], [11.11, 12.95, 0.36], [2.48, 4.67, 0.46], [3.74, 13.61, 8.19], [0.65, 8.62, 8.49], [7.1, 10.53, 3.51], [5.19, 7.27, 1.21], [11.13, 3.12, 4.69], [9.32, 1.22, 10.45], [5.32, 5.34, 12.37], [4.29, 2.04, 6.08], [7.23, 11.56, 14.05], [8.51, 8.05, 1.65], [2.21, 2.88, 9.1], [3.0, 7.93, 12.21], [10.27, 6.95, 4.63], [9.05, 4.58, 7.93], [7.44, 8.53, 12.22], [0.81, 3.3, 5.42], [13.59, 12.89, 5.65], [11.66, 13.17, 4.3], [1.83, 9.11, 1.31], [6.25, 11.86, 5.24]]}}, "density": {"method": "The volume that VASP's r²SCAN+rVV10 gave after the learned potential's quench.", "known_error": "It was about 4% under the measured density in 32 chalcogenide glasses and films.", "g_per_cm3": 4.67}, "thermal_conductivity": {"method": "Calculated by the harmonic theory of Allen and Feldman, in r²SCAN+rVV10 without spin, by our plane-wave PAW DFT code. That relaxed the cell's atoms again at its volume, to 0.003 eV/Å, and found its force constants by perturbation theory, at 300 eV and Γ. They were interpolated to 4×4×4 wavevectors, with the long-ranged forces of the Born charges. A mode's diffusivity sums its couplings to the others by the heat flux, and we gave that sum's delta function a Gaussian's standard deviation of 0.37 meV, which is four spacings of the lower half of the modes. The modes have Bose–Einstein statistics, and the structure is frozen at every temperature. Anharmonicity, the long free paths of sound waves, any electrons' heat and a film's interfaces are left out.", "known_error": "It usually reads low, and it failed its check on changes. For about 35 chalcogenide glasses and films at room temperature, it gave a median of about 0.75 of the measured value, and 0.6 to 1.15 for eight in ten. Most bulk selenides read about 0.7, as did Ge₂Sb₂Te₅, the best-measured film, while one laboratory's films and two Te-rich glasses mostly read high. It followed the changes among bulk Ge–Ga–Se glasses, but among like tellurides it did worse than assuming none. Other temperatures are unchecked, and many such glasses soften or crystallise below 600 K.", "at_300_k_w_per_m_k": 0.14, "along_x_y_and_z_at_300_k_w_per_m_k": [0.166, 0.136, 0.118], "by_temperature_w_per_m_k": {"100 K": 0.127, "150 K": 0.135, "200 K": 0.138, "250 K": 0.139, "300 K": 0.14, "400 K": 0.141, "500 K": 0.141, "600 K": 0.142}}, "dielectric_response": {"method": "Perturbation theory in r²SCAN+rVV10 by our DFT code, on one shifted k-point, with the ions' part from the harmonic modes at Γ. One soft mode can dominate that part in a cell.", "known_error": "These weren't checked against measurements, and defect levels in a quenched cell's gap can inflate them. In 99 chalcogenide cells the electronic constant was a median 6% above that of a method in VASP, and the static one 9%. In this cell, the program warned that the k-points may be too few for this response.", "electronic_dielectric_constant": 8.44, "static_dielectric_constant": 16.0, "mean_born_charges_e": {"Ge": 2.56, "Sb": 2.97, "Se": -1.26}}, "run_times": ["r²SCAN+rVV10 relaxation, perturbation theory with a field and Allen–Feldman sums in our DFT code (97 atoms): 929 s on 16 vCPUs (AMD EPYC)."]}